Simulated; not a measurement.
{"formula": "Ba6P2O", "space_group": "P2_1/c", "property": "Bader charges", "method": {"name": "r²SCAN+rVV10, with Bader's analysis of the density", "program": "our DFT code", "known_error": "In our tests on over 100 crystals, our DFT code's and VASP's mean charges of an element differed by 0.01 e in the median, and by about 0.3 e at most, in perchlorates, where our DFT code's match a calculation with all the electrons."}, "notes": ["Sites are numbered by element in the order of the structure's list, and are given only where an element's atoms differ by 0.05 e or more.", "A Bader charge is not an oxidation state: in a salt it's usually smaller, and in an alloy it also counts how the atoms share the space.", "Our own script averages the atoms' charges, and gives any maximum of the density on a bond between two like atoms of a non-metal or metalloid to those atoms.", "The remaining notes are on the crystal's structure and ground state.", "r²SCAN+rVV10 can give a metal moments that are too large, or that the real one lacks, and can choose the wrong order."], "caution": "Some of these results are doubtful; see the notes after them.", "values": {"mean_charges_e": null}, "structure": {"cell": {"a": 7.218, "b": 8.489, "c": 12.725, "beta": 125.48}, "sites": [["Ba", "4e", 0.0858, 0.1939, 0.4414], ["Ba", "4e", 0.2581, 0.653, 0.4408], ["Ba", "4e", 0.3725, 0.0267, 0.2443], ["P", "4e", 0.1795, 0.1239, 0.7462], ["O", "2a", 0, 0, 0]], "relaxed_in": "r²SCAN+rVV10", "starting_structure": "a calculated one from the Alexandria database"}, "ground_state": {"method": "r²SCAN+rVV10", "program": "our DFT code", "energy_above_hull_meV_per_atom": 65, "magnetic_order": "ferromagnetic", "kind_of_order_is_decided_in_this_method": false}, "notes_on_the_results": {"notes": ["A run for this analysis departs from the ground state's: a moment differs by 0.44 μB. So one of the two isn't converged, or they are in different states. For that reason its figures, which follow, don't count as the crystal's values.", "Bader charges, in e, as each element's mean: Ba +0.93, P −1.93 and O −1.47.", "The density has maxima away from the nuclei, whose 0.22 electrons per formula unit belong to no atom.", "Where an element's atoms differ, their charges by site are: Ba1 +0.80, Ba2 +1.07 and Ba3 +0.91.", "The atoms' regions have mean volumes, in Å³, of: Ba 35.6, P 40.9 and O 16.6.", "The remaining notes are on the crystal's structure and ground state.", "The magnetic order is undecided, since the runs disagree on how the lowest states rank."]}, "run_times": {"this_property": ["Our DFT code, r²SCAN+rVV10 single point with Bader charges (18 atoms, 144 k-points, spin-polarised): 4.0 min on 16 vCPUs (Intel Xeon)."]}}